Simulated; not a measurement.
{"formula": "K2SmTbO4", "space_group": "P2/m", "property": "relaxed structure and formation energy", "method": {"name": "r²SCAN", "program": "our DFT code", "known_error": "On compounds of trivalent lanthanides with 4f in the core in our tests, it missed measured volumes by 1.5% and five formation enthalpies by 0.1 eV per atom on average. Its competing phases and elements may have used any of our builds. Put on one zero, their energies agreed within 0.13 meV per atom in nine of ten, but about one magnetic run in fifty ended in another state."}, "notes": ["A learned potential took the relaxation's first steps, and DFT finished it. No distortion of lower symmetry was looked for, except any that an order of spins or orbitals brings, so the crystal may be unstable against one.", "The hull is built from a list of measured and predicted phases of these elements, in the same method. Most of those were relaxed by a learned potential and then loosely by DFT, which in a few left the potential's cell as it was.", "A label such as K1 counts that element's sites, in the structure's order.", "Our list of phases has no other structure of this formula, so none was compared.", "Sm and Tb are calculated as trivalent, with their 4f electrons held in the core, so those moments and levels are left out. Their PAW files are pslibrary's, regenerated with an added f projector that was set by agreement with VASP.", "The gap in r²SCAN is usually too narrow, unless a real 4f level lies inside it."], "values": {"formation_energy_eV_per_atom": -2.958, "energy_above_hull_meV_per_atom": 3, "band_gap_eV": 4.29, "gap_is_direct": false, "least_direct_gap_eV": 4.31, "density_g_per_cm3": 5.63, "volume_Å3_per_atom": 16.65, "magnetic_order_without_4f_moments": "none", "dimensions_of_bonding": 3, "is_polar": false, "nearest_neighbours_Å": {"Tb–O": 2.32, "Sm–O": 2.36, "K–O": 2.79}, "neighbours": {"K1": "6 O at 2.82 Å [KO₆ octahedron, angles 77 to 103°]", "K2": "6 O at 2.79 Å [KO₆ octahedron, angles 77 to 103°]", "Sm": "6 O (4 at 2.36 and 2 at 2.37 Å) [SmO₆ octahedron, angles 82 to 98°]", "Tb": "6 O (2 at 2.32 and 4 at 2.33 Å) [TbO₆ octahedron, angles 82 to 98°]", "O1": "1 Tb at 2.32 Å, 2 Sm at 2.36 Å and 3 K (2 at 2.79 and 1 at 2.82 Å)", "O2": "2 Tb at 2.33 Å, 1 Sm at 2.37 Å and 3 K (1 at 2.79 and 2 at 2.82 Å)"}, "shortest_distances_of_other_pairs_Å": {"K–K": 3.52, "Sm–Sm": 3.52, "Tb–Tb": 3.52, "Sm–Tb": 3.52, "K–Sm": 3.71, "K–Tb": 3.71}, "lowest_mixture_of_other_formulas": [{"formula": "KSmO2", "space_group": "R-3m", "share_of_atoms": 0.5, "formation_energy_eV_per_atom": -2.912, "structure_is_from": "the Materials Project"}, {"formula": "KTbO2", "space_group": "R-3m", "share_of_atoms": 0.5, "formation_energy_eV_per_atom": -3.01, "structure_is_by_analogy": true}], "energy_above_that_mixture_meV_per_atom": 3}, "structure": {"cell": {"a": 6.094, "b": 3.518, "c": 6.536, "beta": 108.11}, "sites": [["K", "1a", 0, 0, 0], ["K", "1e", 0.5, 0.5, 0], ["Sm", "1f", 0, 0.5, 0.5], ["Tb", "1g", 0.5, 0, 0.5], ["O", "2m", 0.2347, 0, 0.6896], ["O", "2n", 0.2751, 0.5, 0.3118]], "relaxed_in": "r²SCAN", "before_relaxation": {"source": "a calculated one from the Alexandria database", "space_group": "P2/m", "cell": {"a": 6.144, "b": 3.547, "c": 6.607, "beta": 108.05}, "sites": [["K", "1a", 0, 0, 0], ["K", "1e", 0.5, 0.5, 0], ["Sm", "1f", 0, 0.5, 0.5], ["Tb", "1g", 0.5, 0, 0.5], ["O", "2m", 0.234, 0, 0.6882], ["O", "2n", 0.2753, 0.5, 0.313]]}}, "notes_on_the_results": {"notes": ["Through its 6 O, Sm shares edges with 2 Sm and 4 Tb. Through its 6 O, Tb shares edges with 4 Sm and 2 Tb. That count leaves out K.", "The formation energy is relative to bcc K, rhombohedral Sm, hcp Tb (taken without spin, though weak 5d moments would lower that metal by about 20 meV per atom in r²SCAN with 4f frozen) and O₂ molecules.", "Holding 4f in the core leaves false steps in formation energy from one lanthanide to the next. In our tests against measurement, and relative to La₂O₃, the sesquioxides in plain r²SCAN are bound too weakly by 0.4 eV for each Pr, 0.25 for Nd and 0.1 for Sm, and too strongly by up to 0.1 for Tb to Er and 0.2 for Tm. Gd's and Lu's, with 4f in the valence, are 0.15 and 0.2 too weak on that scale. The steps are smaller in alloys. The energy above the hull mostly cancels these steps. A frozen 4f shell overstates the lanthanides' contraction. In our r²SCAN tests against measured cells, insulators' volumes were typically 2% too large with Pr or Nd and 1 to 2% too small with Dy to Tm, against 0.5% too large with Y, La or Lu. Sm's empty 4f level may really lie below the conduction band, and narrow the gap. Tb's filled 4f level can really lie above the anions' bands, and narrow the gap greatly. Tb₂O₃'s measured optical gap is 3.8 eV (quoted by Gillen et al., arXiv:1208.0503), while in our test HSE06 gave 5.1 with Tb's 4f shell frozen.", "No moments survive from a start with parallel spins.", "The band gap is indirect, from Γ to the zone-boundary point k = (0.5, 0.5, −0.5). The least direct gap lies at Γ. Here k is in the reciprocal axes of the conventional cell."]}, "run_times": {"relaxation_and_ground_state": ["The learned potential PET-OMat, first guess at the structure, which DFT may not use (8 atoms): 8 s on 4 vCPUs (Intel Xeon).", "Our DFT code, r²SCAN single point, 2 runs (8 atoms): 8 s (72 k-points, spin-polarised) and 9 s (300 k-points) on 4 vCPUs (Intel Xeon).", "Our DFT code, r²SCAN relaxation (8 atoms, 72 k-points, 5 steps): 10 s on 4 vCPUs (Intel Xeon).", "Our DFT code, r²SCAN single point with band energies, 2 runs (8 atoms, 72 k-points): 7 s (bands at 10 k-points) and 10 s (bands at 137 k-points) on 4 vCPUs (Intel Xeon).", "Together these used 3.5 vCPU-minutes."]}}